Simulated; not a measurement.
{"property": "core-level binding energies and their shifts (XPS)", "surface": "bare TaC(100)", "species": "The face's own top atoms, with nothing added.", "structure_from": "r²SCAN+rVV10 in our DFT code relaxed it.", "series": ["Core levels of the bare (100) faces of cubic nitrides and carbides, changing the compound"], "slab": "The slab was cut from the bulk crystal, with 4 atomic layers. The lowest 2 are held at the bulk's places. Here its cell has 52 Ta and 52 C in all, on 1.29 nm².", "definition": "A binding energy is the energy that takes one electron out of that atom's core shell, with the other electrons relaxed and the nuclei held, as in the main line of an X-ray photoelectron spectrum (XPS). It counts from the Fermi level. For a shift from a gas, the clean face's work function is added. A shift is this line less the other, so that a positive one is a higher binding energy. Its initial-state part is the change in the depth of the shell's Kohn–Sham level without a hole, and its final-state part is the rest, which is negative where the hole is better screened. Satellites, multiplets and vibrations are left out.", "method": "Plane-wave PAW DFT in VASP 6.6.1, in r²SCAN, RPBE and PBEsol, all on that one structure, with a cutoff of 450 eV, real-space projectors, Gaussian smearing of 0.15 eV, a shifted 4×4 mesh, and the Coulomb kernel cut off across the vacuum. The PAW files are Ta_pv and C. Each energy is the difference of two self-consistent total energies, with and without the hole (ΔSCF). The hole is spherical and has no spin, and the rest of the core is frozen. The runs have no spin. The electron goes to the Fermi level. Our own classical correction, for a charge and its mirror image with the calculated dipole, takes out the repulsion of the hole's periodic images. Charges are Bader's, from critic2, and count the hole's own. They're only a rough guide to a shift, since a hole makes its atom's basin swell, and the border between two atoms of one element moves easily. A bond here is a distance within about 0.4 Å of the sum of two covalent radii.", "scale": "The calculation gives only differences, so each functional is made to match one measured line of each element, which no shift depends on: C 1s at 290.84 eV in CH4 gas (as given by Wang and Chong, 2025); Ta 4f7/2 at 21.6 eV from the Fermi level in tantalum (as given by the X-Ray Data Booklet).", "known_errors": "Our lab check was on faces of metals, clean and with atoms or small molecules. r²SCAN missed 19 measured shifts of the substrate's own top atoms by 0.07 eV on average, or 20% of their mean size (RPBE by 0.06 eV and PBEsol by 0.06 eV), and by 0.1 at most, and had the right sign in 15 of the 15 of 0.2 eV or more. It missed 34 binding energies by 0.20 eV on average, or 0.05% (RPBE by 0.26 eV and PBEsol by 0.27 eV), and by 0.7 at most. In a change of those from one species or surface to another it missed by 0.29 eV, or 23% of the changes' mean size. That met our own marks. It had no case like this one, with such a species on this sort of substrate, so these values' errors may be larger. The scale of Ta is set in a metallic crystal, and carries over to other materials less well. On such scales r²SCAN's binding energies of gases were off from measurements by -0.1 to +0.1 eV for Sn, -1.2 to -0.3 eV for Ti, -1.1 to -0.3 eV for Cr, +0.3 to +0.4 eV for Fe and +0.2 to +0.9 eV for Co (at most 0.3%), and no other element was tested. A distance between such a line and another element's has that error too, and shifts between like compounds should be surer. On the molecules by which we chose the PAW files, r²SCAN's shifts differed on average from those of all-electron PySCF, whose whole core relaxes, by 0.05 eV for C (1%; 10 molecules; 0.03 eV in the final-state part alone) and 0.19 eV for Ta (6%; 3 molecules; 0.07 eV in the final-state part alone). In tests on Al, Cu or Ru, a line moved by 0.02 eV on average and 0.07 at most with the holes twice as far apart, at the same coverage (6 holes, in PBEsol); by 0.01 eV on average and 0.02 at most with a finer k-mesh (6 holes, in PBEsol); by 0.04 eV on average and 0.14 at most with a cutoff of 600 eV and exact projectors (6 holes, in r²SCAN). At the top of a tall species the holes' distance moved one by 0.11 eV. No thicker slab of a metal was tested. A line also depends on its structure: bonds 0.02 Å shorter moved one molecule's Hf 4f by 0.22 eV.", "substrate": {"about": "Its own lines are of a hole in a supercell of 128 atoms of the bulk crystal, at the slab's calculated lattice. The scales' crystals have lattices of their own, so even a pure metal's line can differ a little from the one that sets its scale.", "binding_energy_eV": {"Ta 4f7/2": {"r²SCAN": 23.63, "RPBE": 23.48, "PBEsol": 23.42}, "C 1s": {"r²SCAN": 283.09, "RPBE": 283.21, "PBEsol": 283.42}}, "clean_face's_work_function_eV": {"r²SCAN": 3.52, "RPBE": 3.41, "PBEsol": 3.7}}, "lines": [{"line": "C 1s", "atom": "C1", "which_is": "C bonded to 5 Ta", "atoms_like_it_with_itself": 13, "bond_lengths_ang": {"Ta": [2.23, 2.23, 2.23, 2.23, 2.32]}, "height_over_the_clean_face's_outermost_heavy_atom_ang": 0.0, "binding_energy_eV": {"r²SCAN": 282.8, "RPBE": 282.91, "PBEsol": 283.15}, "shifts": [{"from": "the substrate's own line", "eV": {"r²SCAN": -0.29, "RPBE": -0.3, "PBEsol": -0.27}, "initial-state_part_in_r²SCAN_eV": -0.13, "final-state_part_in_r²SCAN_eV": -0.16}], "in_r²SCAN": {"bader_charge_without_and_with_the_hole_e": [-1.81, -1.79], "correction_for_the_hole's_images_already_included_eV": 0.0}}, {"line": "Ta 4f7/2", "atom": "Ta2", "which_is": "Ta bonded to 5 C", "atoms_like_it_with_itself": 13, "bond_lengths_ang": {"C": [2.07, 2.23, 2.23, 2.23, 2.23]}, "height_over_the_clean_face's_outermost_heavy_atom_ang": -0.2, "binding_energy_eV": {"r²SCAN": 23.53, "RPBE": 23.36, "PBEsol": 23.31}, "shifts": [{"from": "the substrate's own line", "eV": {"r²SCAN": -0.1, "RPBE": -0.12, "PBEsol": -0.11}, "initial-state_part_in_r²SCAN_eV": -0.08, "final-state_part_in_r²SCAN_eV": -0.02}], "in_r²SCAN": {"bader_charge_without_and_with_the_hole_e": [1.89, 1.36], "correction_for_the_hole's_images_already_included_eV": 0.0}}, {"line": "C 1s", "atom": "C3", "which_is": "C bonded to 6 Ta", "atoms_like_it_with_itself": 13, "bond_lengths_ang": {"Ta": [2.07, 2.23, 2.23, 2.23, 2.23, 2.25]}, "height_over_the_clean_face's_outermost_heavy_atom_ang": -2.2, "binding_energy_eV": {"r²SCAN": 283.35, "RPBE": 283.45, "PBEsol": 283.65}, "shifts": [{"from": "the substrate's own line", "eV": {"r²SCAN": 0.26, "RPBE": 0.24, "PBEsol": 0.23}, "initial-state_part_in_r²SCAN_eV": 0.19, "final-state_part_in_r²SCAN_eV": 0.07}], "in_r²SCAN": {"bader_charge_without_and_with_the_hole_e": [-1.91, -1.86], "correction_for_the_hole's_images_already_included_eV": 0.0}}, {"line": "Ta 4f7/2", "atom": "Ta4", "which_is": "Ta bonded to 6 C", "atoms_like_it_with_itself": 13, "bond_lengths_ang": {"C": [2.17, 2.23, 2.23, 2.23, 2.23, 2.32]}, "height_over_the_clean_face's_outermost_heavy_atom_ang": -2.3, "binding_energy_eV": {"r²SCAN": 23.48, "RPBE": 23.34, "PBEsol": 23.3}, "shifts": [{"from": "the substrate's own line", "eV": {"r²SCAN": -0.16, "RPBE": -0.14, "PBEsol": -0.13}, "initial-state_part_in_r²SCAN_eV": -0.09, "final-state_part_in_r²SCAN_eV": -0.07}], "in_r²SCAN": {"bader_charge_without_and_with_the_hole_e": [1.84, 1.29], "correction_for_the_hole's_images_already_included_eV": 0.0}}], "agreement_of_the_functionals": {"shifts_whose_sign_they_agree_on": 4, "shifts_whose_sign_they_disagree_on": 0, "their_mean_span": "0.03 eV, or 13% of the shifts' mean size"}, "structure": {"about": "In Å, with z along the outward normal. The atoms with lines are numbered, and the slab's nearest atoms follow.", "cell_ang": [[11.354, 0.0, 0.0], [0.0, 11.354, 0.0], [0.0, 0.0, 17.0]], "atoms": ["C1 0.00 0.00 0.00", "Ta2 -2.18 -0.44 -0.18", "C3 -2.18 -0.44 -2.25", "Ta4 -4.37 -0.87 -2.32", "C -4.37 -0.87 -4.50", "Ta 0.00 0.00 -2.32", "Ta -1.75 -2.62 -2.32", "Ta -2.62 1.75 -2.33", "C -6.55 -1.31 -2.25", "C -3.93 -3.06 -2.25", "C -4.80 1.31 -2.25", "Ta 2.18 0.44 -0.18", "Ta 0.44 -2.18 -0.18", "Ta -0.44 2.18 -0.18", "C -4.37 -0.87 0.00", "C -1.75 -2.62 0.00", "C -2.62 1.75 0.00", "Ta -2.18 -0.44 -4.50", "Ta -6.55 -1.31 -0.18", "Ta -3.93 -3.06 -0.18", "Ta -4.80 1.31 -0.18", "Ta -6.55 -1.31 -4.50", "Ta -3.93 -3.06 -4.50", "Ta -4.80 1.31 -4.50", "Ta -6.11 -3.49 -2.33", "Ta -6.99 0.87 -2.32", "C 0.44 -2.18 -2.25", "C -0.44 2.18 -2.25"]}, "run_times": ["the ground state of a slab in VASP, in PBEsol and then RPBE and then r²SCAN (104 atoms): 2,375 s on 16 vCPUs (AMD EPYC).", "a core hole of a slab in VASP, in PBEsol and then RPBE and then r²SCAN, 4 runs (104 atoms): 2,300 to 3,458 s each on 16 vCPUs (AMD EPYC).", "the ground state of a crystal in VASP, in PBEsol and then RPBE and then r²SCAN (128 atoms): 5,861 s on 16 vCPUs (AMD EPYC).", "a core hole of a crystal in VASP, in PBEsol and then RPBE and then r²SCAN, 2 runs (128 atoms): 6,759 to 13,366 s each on 16 vCPUs (AMD EPYC, Intel Xeon)."]}